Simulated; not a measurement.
{"formula": "Pb2Nb2O3(SeO3)4", "space_group": "C2/c", "property": "the gap and the moments in a hybrid functional", "method": {"name": "a hybrid functional, starting from the crystal as relaxed in r²SCAN", "program": "dft", "settings": {"hybrid": "B3LYP"}, "run_in": "B3LYP", "as_run": ["The DFT code calculated the crystal as relaxed in r²SCAN, with no atom moved, in B3LYP, which has 20% exact exchange at every range, with parameters fitted to molecules."], "in_general": "Bands and any moments are made self-consistent in the hybrid from the ground state's magnetic order, with atoms held and without spin–orbit coupling. The less a crystal screens, the more exact exchange it needs. In our tests against 125 nonmagnetic solids' measured gaps, HSE06 was mostly nearer where PBE0 gave under 5 eV, which averaged 0.5 too wide. PBE0 was nearer above. Beyond 6.5 eV both fell short. The DFT code gives the levels and the moments, and our own scripts find the band edges among them.", "caveats": ["Spin–orbit coupling, which is left out, may narrow this gap. In our tests on 186 insulators with lead, pooled over methods from PBE and r²SCAN to hybrids and G₀W₀, it took 0.3 eV off the gap in the median, and up to 1.4."]}, "notes": ["The DFT code calculated the crystal as relaxed in r²SCAN, with no atom moved, in B3LYP, which has 20% exact exchange at every range, with parameters fitted to molecules."], "structure": {"cell": {"a": 26.686, "b": 7.062, "c": 7.706, "beta": 94.37}, "sites": [["Pb", "8f", 0.2033, 0.1111, 0.3125], ["Nb", "8f", 0.071, 0.492, 0.2385], ["Se", "8f", 0.0797, 0.0754, 0.5147], ["Se", "8f", 0.1888, 0.3911, 0.9384], ["O", "4e", 0, 0.4974, 0.25], ["O", "8f", 0.0747, 0.2286, 0.6891], ["O", "8f", 0.0754, 0.2236, 0.3363], ["O", "8f", 0.0753, 0.4259, 0.0149], ["O", "8f", 0.1407, 0.0221, 0.5307], ["O", "8f", 0.1485, 0.4957, 0.2866], ["O", "8f", 0.217, 0.2343, 0.813], ["O", "8f", 0.2339, 0.4373, 0.4515]], "relaxed_in": "r²SCAN", "starting_structure": "a measured one from the Crystallography Open Database"}, "values": {"band_gap_by_B3LYP_in_eV": 4.25}, "notes_on_the_results": {"notes": ["Band gap (B3LYP): 4.25 eV, indirect, from a point near k = (0.47, 0.42, −0.15) to a point near k = (0, 0.25, 0). At their nearest, the two edges' k-points lie 0.22 Å⁻¹ apart. The least direct gap is 4.28 eV, at a point near k = (0.13, 0.37, −0.08). Spin–orbit coupling, which is left out, may narrow this gap. In our tests on 186 insulators with lead, pooled over methods from PBE and r²SCAN to hybrids and G₀W₀, it took 0.3 eV off the gap in the median, and up to 1.4. r²SCAN's own gap is 3.05 eV, and its least direct gap is 3.08 eV. Here k is in the reciprocal axes of the conventional cell."]}, "run_times": {"this_calculation": ["B3LYP single point with band energies (46 atoms, 9 k-points, bands at 9 k-points): 91 s on 32 vCPUs (AMD EPYC)."]}}